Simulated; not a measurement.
{"formula": "C24H34N4NiS4", "space_group": "P-1", "property": "refractive index and optical absorption", "method": {"name": "r²SCAN+rVV10 by independent particles, moved to HSE06's gap, without excitons, local fields, phonons or spin–orbit coupling", "program": "dft", "known_error": "In our tests on three crystals of molecules or rare-gas atoms the refractive index was 6 to 9% too high, partly because their relaxed cells are denser than the measured ones."}, "notes": ["The onsets rest on HSE06's gap, which is too narrow in such crystals, and leave out excitons, which lower a real edge and so take back much of that error, or reverse it. In our two tests, that gap lay 0.3 and 0.4 eV above the measured edge of absorption.", "Coordinates of k are in the reciprocal axes of the conventional cell."], "caution": "The crystal's structure or ground state is in some doubt; see the notes after the results.", "structure": {"cell": {"a": 6.554, "b": 10.244, "c": 10.429, "alpha": 77.07, "beta": 73.59, "gamma": 78.03}, "sites": [["N", "2i", 0.3394, 0.0861, 0.2259], ["N", "2i", 0.4619, 0.7855, 0.489], ["H", "2i", -0.0138, 0.5572, 0.2385], ["H", "2i", 0.092, 0.3127, 0.2292], ["H", "2i", 0.1236, 0.8175, 0.5601], ["H", "2i", 0.1617, -0.0034, 0.4118], ["H", "2i", 0.2081, 0.2921, 0.5554], ["H", "2i", 0.2257, 0.6838, 0.4643], ["H", "2i", 0.2653, 0.7033, 0.1905], ["H", "2i", 0.2577, 0.6624, 0.6319], ["H", "2i", 0.2432, 0.6407, 0.8783], ["H", "2i", 0.3736, 0.3982, 0.4286], ["H", "2i", 0.369, 0.3853, 0.6023], ["H", "2i", 0.3573, 0.1052, 0.6814], ["H", "2i", 0.3631, 0.8683, 0.7845], ["H", "2i", 0.378, 0.0727, 0.4196], ["H", "2i", 0.3482, 0.3961, 0.8688], ["H", "2i", 0.4427, 0.8254, 0.284], ["H", "2i", 0.4303, 0.8375, 0.9412], ["Ni", "1a", 0, 0, 0], ["C", "2i", 0.1553, 0.5139, 0.2141], ["C", "2i", 0.2146, 0.3762, 0.2089], ["C", "2i", 0.2185, 0.064, 0.153], ["C", "2i", 0.2563, 0.735, 0.5381], ["C", "2i", 0.3121, 0.5959, 0.1874], ["C", "2i", 0.3285, 0.0108, 0.3642], ["C", "2i", 0.363, 0.3287, 0.5252], ["C", "2i", 0.4308, 0.3198, 0.1773], ["C", "2i", 0.4122, 0.5973, 0.8503], ["C", "2i", 0.4769, 0.8747, 0.358], ["C", "2i", 0.4711, 0.4602, 0.8451], ["C", "2i", 0.4947, 0.8273, 0.8342], ["S", "2i", 0.0313, 0.9555, 0.2102], ["S", "2i", 0.227, 0.1352, 0.9868]], "relaxed_in": "r²SCAN+rVV10", "starting_structure": "a measured one from the Crystallography Open Database"}, "values": {"refractive_index_at_long_wavelengths": 1.75, "electronic_permittivity": 3.08, "refractive_index_at_589_nm": 1.79, "refractive_index_at_589_nm_by_polarisation": {"at 55° from b": 1.7, "at 42° from c": 1.76, "at 32° from a": 1.91}, "birefringence_at_long_wavelengths": 0.178, "birefringence_at_589_nm": 0.207, "abbe_number": 26, "onset_of_direct_absorption_at_1_per_μm_eV": 4.06, "onset_above_band_gap_eV": 0.45, "onset_of_direct_absorption_at_10_per_μm_eV": 4.19, "direct_absorption_at_589_nm_per_μm": 0, "efficiency_of_an_ideal_solar_cell_0.5_μm_thick_by_direct_absorption_percent": 0.1}, "ground_state": {"method": "r²SCAN+rVV10", "program": "dft", "energy_above_hull_meV_per_atom": 161, "magnetic_order": "none"}, "notes_on_the_results": {"notes": ["Every transition is moved up by 1.77 eV, which makes the least direct gap 3.63 eV, as in HSE06. The band gap in HSE06 is 3.61 eV, and without phonons nothing is absorbed between the two.", "The transition across r²SCAN+rVV10's least direct gap, at the zone-boundary point k = (0.5, 0.5, 0.5), is forbidden or nearly so: its Kane energy 2|p|²/m is under 0.01 eV. The first transition at that point whose mean Kane energy is 1 eV or more lies 1.69 eV higher.", "Direct absorption that is under 1 per μm, but can still matter in a thick piece, begins at the least direct gap of 3.63 eV.", "Some polarisation reaches 1 per μm at 4.04 eV, and each has done so by 4.27 eV. But they don't all reach it at once until 5.28 eV.", "Up to 11 eV, the mean ε₂, smoothed by 0.1 eV, has 5 peaks, of which the lowest in energy and the most prominent are 1.4 at 4.4 eV, 2.8 at 5.3 eV, 4.2 at 6.4 eV and 5.5 at 7.2 eV.", "The remaining notes are on the crystal's structure and ground state.", "Its volume ends 7% smaller and its cell's c ends 6% shorter than in the measured structure from which it began. The calculation leaves out thermal and zero-point expansion.", "In our tests on crystals of molecules, so narrow a gap in r²SCAN+rVV10 was typically 40 to 50% narrower than HSE06's."]}, "run_times": {"this_property": ["HSE06 single point with band energies (67 atoms, 18 k-points, bands at 6 k-points): 23 s on 32 vCPUs (AMD EPYC).", "r²SCAN+rVV10 single point with independent-particle optics (67 atoms, 32 k-points, 260 bands, k·p interpolation between the k-points): 58 s on 16 vCPUs (AMD EPYC).", "r²SCAN+rVV10 single point with independent-particle optics (67 atoms, 32 k-points, 1 k-point for the optics, 91 empty bands): 36 s on 16 vCPUs (AMD EPYC).", "Together these used 37 vCPU-minutes."]}}